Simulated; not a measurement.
{"reaction": "[Ru(HO₂)₃(H₂O)₃]⁺ + e⁻ ⇌ [Ru(HO₂)₃(H₂O)₃]", "what": "Reduction of Ru(IV) with 3 × peroxide, at a net charge of +1, to Ru(III), with no proton", "ligand": {"name": "peroxide", "as_a_neutral_molecule": "H₂O₂", "SMILES_without_its_movable_protons,_and_with_its_donors_numbered": "[O-:1][O-:2]"}, "about": "An equilibrium in water at 25 °C and infinite dilution, of the sort that decides what wet etches, cleans and polishes dissolve and keep in solution. A complex here has one central atom, and is given in its lowest form found, with whatever number of bound waters that has. Ions and ligands are crossed to fill series, so many of these species would really precipitate, polymerise or react further, or form too slowly to be seen, and none of that is considered.", "series": ["Reduction of M(IV) with 3 × peroxide, at a net charge of +1, to M(III), with no proton", "Reduction of Ru(IV) with 3 × L, at a net charge of +1, to Ru(III), with no proton", "Reduction of Ru(IV) with n × peroxide, at a net charge of +1, to Ru(III), with no proton", "Reduction of Ru(IV) with 3 × peroxide, at a net charge of q, to Ru(III), with no proton"], "method": {"solvent": "There are two models of the water, both inside a continuum. The fuller one gives each solute 12 explicit outer waters, beyond any that are bound to its centre. The other has no outer waters. The continuum has no hydrogen bonds, and hydrates small or highly charged ions too weakly, so without outer waters a reaction that neutralises charge is often too favourable by many powers of ten.", "structures": "The learned potential OrbMol-v2, with a cheap continuum and corrections from DFT, searched the number of bound waters, the donors, the protons' places, the shape and the conformation. The lowest forms were then relaxed in B3LYP-D4 by PySCF, in C-PCM water with SMD's radii, with def2-SVP on H to F, def2-TZVP on heavier atoms (less the main groups' f functions), and diffuse functions on N, chalcogens and halogens. They were ranked by their free energy in ωB97M-V, the main method, less 8 kJ/mol for each bound water, which is our estimate of its gain from outer waters. The lowest was given outer waters, as were any close second and any likely form with one or two more bound waters, which may last only among outer ones. The lowest of those was then taken, by that method and the potential's vibrations, or by DFT's own where those were in doubt. It's used in every method. The model with no outer waters uses the form from which that cluster was begun, which needn't be its own lowest. Except under its clusters, a species is described below as it is with no outer waters.", "outer_waters": "The learned potential searched about 250 arrangements of the outer waters on that form, and B3LYP-D4 relaxed the whole of the likeliest cluster in which the solute keeps its protons and ligands. Its vibrations are from one-sided differences of DFT's forces, less the potential's estimate of their anharmonic error. A solute X has the chemical potential of X(H₂O)₁₂, less that of (H₂O)₁₂ at a twelfth of the liquid's concentration. One minimum so stands for the liquid's many arrangements. Bound waters may come off as it relaxes, which leaves more than 12 outer ones, and those further ones are subtracted at water's own chemical potential. The solute's conformation isn't searched again among the waters, so it may keep an inner hydrogen bond that they would really open. A free ligand, or an ion with only water's ligands, usually has the mean of two or three independent searches. Any CCSD(T) value with outer waters is ωB97M-V's, plus what CCSD(T) changes in the reaction without them, in which each proton is for this counted as H₃O⁺ less H₂O. There is none if a species has another form among the waters.", "free_energies": "All methods share the terms for nuclear motion: a rigid rotor with B3LYP-D4's unscaled harmonic vibrations, from differences of its forces, with Grimme's free-rotor entropy for modes under about 100 cm⁻¹. Small imaginary wavenumbers, which waters' nearly free turns often give, count as real. The terms include the spin's multiplicity and the symmetry number, which for a complex and its clusters is that of its donors on the nearest ideal polyhedron, halved if it's chiral and its ligand isn't. A linear complex has the whole molecule's, if that is larger. Other forms, conformers and orbital degeneracy aren't counted. Solutes are at 1 mol/L, and water is the pure liquid.", "energies": "Final energies are single points by PySCF, in the def2-TZVPD basis with density fitting, in SMD's continuum of water at 25 °C, with SMD18's radii for Br and I and at least 2 Å for each metal. Elements past Kr have def2's scalar-relativistic core potentials, and there is no other relativity, no spin–orbit coupling and no counterpoise correction. The second continuum is C-PCM, with 1.2 times the van der Waals radii (1.32 Å for H, and at least 2.4 Å for metals) and no surface tensions. The values in a vacuum are on the same structures. There most ions with two or more negative charges don't bind their last electrons, which only the basis holds in. Open shells are unrestricted. Several fillings of the centre's open shell were tried where its levels lie close.", "water": "With outer waters, a water molecule's chemical potential is the step from (H₂O)₁₂ to (H₂O)₁₃, by the means of about 16 searches of each. Without them, it's that of one molecule in the continuum, at 55.34 mol/L.", "protons": "With outer waters, the proton's chemical potential is calculated, as the step from (H₂O)₁₂ to H⁺(H₂O)₁₂. Without them it isn't calculated: its hydration free energy is −1112.5 kJ/mol, which Tissandier and colleagues derived from measurements (as given by Kelly, Cramer and Truhlar, J. Phys. Chem. B 111, 408).", "electrons": "The electron is at the standard hydrogen electrode, with H₂ gas at 1 bar calculated in the same method.", "properties": "Charges, spins and Wiberg's bond orders are of ωB97M-V's orbitals in SMD, in intrinsic atomic orbitals that are built on the free atoms' Hartree–Fock orbitals. The frontier levels are that calculation's too, where the lowest empty one is often a diffuse state, and the dipole is about the centre of mass.", "tests": "Of 464 species that were searched again with twice the starts, 13 came out over 14 kJ/mol lower with outer waters, which is 2.5 powers of ten in a constant, and 13 as much higher. The largest fall was 25 kJ/mol. Of 925 searches of outer waters on ions that had several, 1 ended over 25 kJ/mol above their middle one, or the lower of two. Such a stray is left out, but wouldn't be noticed in a complex with a ligand, which nearly always has only one. In 189 reactions with no outer waters, ωB97M-V/def2-QZVPPD was 2.9 kJ/mol from the main method on average (4.2% of their free energies' mean size). In 189 reactions with no outer waters, ωB97M-V by Psi4 was 0.9 kJ/mol from the main method on average (1.3% of their free energies' mean size).", "runs": "The runs below include those on rival forms, whose warnings needn't apply to the forms that are used."}, "doubts": ["Some of these results are doubtful; see the notes after them."], "results": [{"model": "with 12 outer waters", "equation": "[Ru(HO₂)₃(H₂O)₃]⁺ + e⁻ ⇌ [Ru(HO₂)₃(H₂O)₃]", "known_error": "Against 76 potentials that were measured, or follow from measured constants, ωB97M-V's values with 12 outer waters were 0.20 V off on average (34% of their mean size), with a mean error of +0.12. The other methods' average misses were: PBE0-D3(BJ) 0.19, r²SCAN-D4 0.31, CCSD(T) 0.08 (on 12). Between like-charged cases that differ only in the ion or the ligand, the 104 changes were off by 35% of their measured mean size, and 96% of the 83 of 0.2 V or more had the right sign. Within one oxidation state, the 46 changes were off by 14% of their measured mean size, and 100% of the 35 of 0.2 V or more had the right sign. The check of ωB97M-V, whose marks were 0.3 V, 50% and 85%, was passed. For the 4 with this case's charges, the mean error was +0.19. Too few have this ion or this ligand to give an error for those.", "scatter": "Independent searches of one solute's outer waters scatter by about 6 kJ/mol, which here is a standard deviation of about 0.08 in the value.", "standard potential against the hydrogen electrode, in V": {"ωB97M-V": 0.97, "PBE0-D3(BJ)": 0.77, "r²SCAN-D4": 0.33}, "agreement": "The 3 methods agree in sign, and span 0.64, or 66% of ωB97M-V's value. They share the structures and the model of the water, whose errors aren't in that spread."}, {"model": "with no outer waters", "equation": "[Ru(HO₂)₃(H₂O)₃]⁺ + e⁻ ⇌ [Ru(HO₂)₃(H₂O)₃]", "known_error": "Against 76 potentials that were measured, or follow from measured constants, ωB97M-V's values with no outer waters were 0.47 V off on average (83% of their mean size), with a mean error of +0.43. The other methods' average misses were: PBE0-D3(BJ) 0.36, r²SCAN-D4 0.27, LC-ωPBE-D3(BJ) 0.44, CCSD(T) 0.29 (on 12). Between like-charged cases that differ only in the ion or the ligand, the 104 changes were off by 29% of their measured mean size, and 99% of the 83 of 0.2 V or more had the right sign. Within one oxidation state, the 46 changes were off by 18% of their measured mean size, and 100% of the 35 of 0.2 V or more had the right sign. The check of ωB97M-V, whose marks were 0.3 V, 50% and 85%, was missed. For the 4 with this case's charges, the mean error was +0.48. Too few have this ion or this ligand to give an error for those.", "standard potential against the hydrogen electrode, in V": {"ωB97M-V": 0.85, "PBE0-D3(BJ)": 0.43, "r²SCAN-D4": 0.04, "LC-ωPBE-D3(BJ)": 0.71}, "agreement": "The 4 methods agree in sign, and span 0.81, or 95% of ωB97M-V's value. They share the structures and the model of the water, whose errors aren't in that spread.", "in_another_continuum": {"ωB97M-V in C-PCM": 0.88}}], "free_energy's_parts_kJ_per_mol, with H₂ as the reductant": {"ωB97M-V energy in a vacuum": 882.2, "ωB97M-V SMD solvation": 171.6, "the protons' cited hydration": -1112.5, "B3LYP-D4 nuclear motion, with spin and symmetry": -23.5, "total with no outer waters": -82.2, "ωB97M-V change to the model with outer waters": -11.6, "total with 12 outer waters": -93.8}, "species": [{"species": "[Ru(HO₂)₃(H₂O)₃]⁺", "spin": "singlet", "spins_tried": ["triplet", "singlet"], "coordination_number": 6, "shape": "distorted octahedral", "opposite_each_other": ["H₂O and H₂O", "H₂O and O of HO₂", "O of HO₂ and O of HO₂"], "bonds_to_the_centre": [{"donor": "O of HO₂", "B3LYP-D4_lengths_Å": [1.838, 1.879, 1.881], "ωB97M-V_bond_orders": [0.87, 0.77, 0.76]}, {"donor": "H₂O", "B3LYP-D4_lengths_Å": [2.102, 2.11, 2.241], "ωB97M-V_bond_orders": [0.32, 0.31, 0.21]}], "ωB97M-V_charges_e": {"Ru": 1.46, "HO₂, on average": -0.33, "H₂O, on average": 0.18}, "the_ligands'_movable_protons_are_on": {"O": 3}, "most_positive_proton": {"on": "O", "ωB97M-V_charge_e": 0.445, "B3LYP-D4_bond_length_Å": 0.974}, "ωB97M-V_levels_eV": {"highest filled": -10.237, "lowest empty": -1.483}, "ωB97M-V_dipole_D": 9.63, "ωB97M-V_SMD_solvation_energy_kJ_per_mol": -340.0, "B3LYP-D4_zero_point_energy_kJ_per_mol": 338.6, "symmetry_number": 2, "searched": {"relaxations by the learned potential": 440, "constitutions ranked by DFT": 50, "forms that DFT began to relax": 20}, "other_forms": [{"form": "[Ru(HO₂)₃(H₂O)₂]⁺", "spin": "singlet", "shape": "trigonal bipyramidal", "donors": {"O of HO₂": 3, "H₂O": 2}, "the_ligands'_movable_protons_are_on": {"O": 3}, "free_energy_above_it_with_no_outer_waters_kJ_per_mol": {"ωB97M-V": 0.6, "PBE0-D3(BJ)": -7.6, "r²SCAN-D4": 4.4, "LC-ωPBE-D3(BJ)": -6.9}}, {"form": "[Ru(HO₂)₃(H₂O)₃]⁺", "spin": "triplet", "shape": "octahedral", "donors": {"O of HO₂": 3, "H₂O": 3}, "the_ligands'_movable_protons_are_on": {"O": 3}, "free_energy_above_it_with_no_outer_waters_kJ_per_mol": {"ωB97M-V": 18.2, "PBE0-D3(BJ)": 12.9, "r²SCAN-D4": 20.4, "LC-ωPBE-D3(BJ)": 6.1}}], "B3LYP-D4_harmonic_wavenumbers_cm⁻¹": "117i 70 83 120 128 154 159 163 178 187 197 224 248 264 277 306 309 322 326 346 354 366 418 465 536 575 621 651 670 688 698 807 820 850 873 900 1333 1360 1368 1523 1572 1576 3638 3658 3688 3696 3698 3729 3736 3756 3807", "B3LYP-D4_atoms_Å": "Ru 0.000 0.000 0.000; O 1.820 -1.457 1.517; O 0.414 -1.271 1.262; O -1.047 -1.626 -2.033; O 0.141 -0.964 -1.607; O -1.432 1.801 1.604; O -0.140 1.554 1.051; O 2.016 0.526 -0.335; O -2.003 -0.554 0.319; O -0.726 1.500 -1.499; H 1.870 -1.306 2.481; H -1.132 -1.327 -2.959; H -1.610 2.718 1.318; H 2.551 0.039 0.322; H -2.414 -0.827 -0.523; H 2.205 1.471 -0.196; H -0.511 2.414 -1.249; H -2.498 0.219 0.651; H -0.332 1.367 -2.377", "forms_compared_with_outer_waters": {"about": "Each is from its own search, and as DFT left it. Their free energies are by ωB97M-V and the learned potential's vibrations, and are unsure by about 10 kJ/mol. ", "forms": [{"form": "[Ru(HO₂)₃(H₂O)₃]⁺", "spin": "singlet", "shape": "octahedral", "donors": {"O of HO₂": 3, "H₂O": 3}, "the_ligands'_movable_protons_are_on": {"O": 3}, "free_energy_kJ_per_mol": 0}, {"form": "[Ru(HO₂)₃(H₂O)₃]⁺", "spin": "triplet", "shape": "octahedral", "donors": {"O of HO₂": 3, "H₂O": 3}, "the_ligands'_movable_protons_are_on": {"O": 3}, "free_energy_kJ_per_mol": 12}]}, "its_clusters_with_outer_waters": [{"hydrogen_bonds_given_to_the_outer_waters": 8, "hydrogen_bonds_taken_from_them": 3, "ωB97M-V_charge_on_them_e": 0.51, "B3LYP-D4_bonds_to_the_centre_Å": {"O of HO₂": [1.842, 1.878, 1.892], "H₂O": [2.092, 2.116, 2.232]}, "ωB97M-V_chemical_potential_less_that_with_no_outer_waters_kJ_per_mol": -14.8}], "the_first_cluster's_B3LYP-D4_atoms_Å": "Ru 0.000 0.000 0.000; O 1.047 -1.620 2.070; O -0.109 -1.308 1.292; O -0.023 -1.471 -2.439; O 0.819 -0.985 -1.392; O -1.739 2.096 0.868; O -0.443 1.530 0.995; O 1.935 0.618 0.500; O -1.976 -0.616 -0.437; O -0.180 1.497 -1.646; H 1.148 -0.845 2.708; H 0.277 -0.893 -3.187; H -1.520 3.060 0.968; H 2.657 -0.064 0.583; H -2.412 -0.033 -1.130; H 2.303 1.336 -0.083; H 0.123 2.419 -1.436; H -2.546 -0.569 0.348; H 0.257 1.236 -2.498; O 2.972 2.567 -1.010; H 2.229 3.219 -1.050; H 3.712 3.024 -0.583; O 3.498 1.183 -3.312; H 3.361 1.719 -2.491; H 3.968 1.765 -3.929; O 1.188 2.910 2.725; H 0.709 2.392 2.041; H 2.049 3.107 2.325; O -2.797 1.047 -2.311; H -1.913 1.461 -2.179; H -3.440 1.704 -2.002; O -0.614 4.554 1.243; H -1.017 5.395 1.510; H 0.006 4.299 1.958; O 3.102 -2.601 -1.234; H 3.640 -2.221 -1.970; H 2.255 -2.110 -1.288; O 4.564 -1.367 -3.222; H 5.504 -1.310 -2.995; H 4.243 -0.434 -3.221; O 0.674 3.998 -1.104; H 0.227 4.319 -0.283; H 0.507 4.666 -1.786; O 4.124 -0.736 3.506; H 4.917 -0.205 3.678; H 4.135 -0.908 2.537; O 0.937 0.575 -3.927; H 1.900 0.791 -3.827; H 0.656 0.934 -4.782; O 4.027 -1.043 0.739; H 3.758 -1.726 0.063; H 4.788 -0.587 0.348; O 1.592 0.261 3.860; H 2.554 0.041 3.809; H 1.514 1.184 3.542"}, {"species": "[Ru(HO₂)₃(H₂O)₃]", "spin": "doublet", "spins_tried": ["doublet"], "ωB97M-V_⟨S²⟩": 0.753, "coordination_number": 6, "shape": "octahedral", "opposite_each_other": ["H₂O and H₂O", "H₂O and O of HO₂", "O of HO₂ and O of HO₂"], "bonds_to_the_centre": [{"donor": "O of HO₂", "B3LYP-D4_lengths_Å": [1.929, 1.979, 1.98], "ωB97M-V_bond_orders": [0.67, 0.55, 0.55]}, {"donor": "H₂O", "B3LYP-D4_lengths_Å": [2.122, 2.13, 2.185], "ωB97M-V_bond_orders": [0.31, 0.29, 0.23]}], "ωB97M-V_charges_e": {"Ru": 1.26, "HO₂, on average": -0.56, "H₂O, on average": 0.14}, "ωB97M-V_spin_on_the_centre": 0.82, "the_ligands'_movable_protons_are_on": {"O": 3}, "most_positive_proton": {"on": "O", "ωB97M-V_charge_e": 0.436, "B3LYP-D4_bond_length_Å": 0.972}, "ωB97M-V_levels_eV": {"highest filled": -8.326, "lowest empty": 0.354}, "ωB97M-V_dipole_D": 8.75, "ωB97M-V_SMD_solvation_energy_kJ_per_mol": -168.5, "B3LYP-D4_zero_point_energy_kJ_per_mol": 333.9, "symmetry_number": 2, "searched": {"relaxations by the learned potential": 660, "constitutions ranked by DFT": 65, "forms that DFT began to relax": 19}, "B3LYP-D4_harmonic_wavenumbers_cm⁻¹": "47 56 59 76 124 140 160 179 185 193 215 229 241 276 277 286 306 322 337 343 395 407 423 485 494 525 528 563 681 705 786 797 808 821 843 875 1270 1272 1277 1570 1586 1623 3479 3487 3593 3719 3728 3730 3730 3771 3803", "B3LYP-D4_atoms_Å": "Ru 0.000 0.000 0.000; O -0.519 1.425 1.272; O 0.388 2.582 1.267; O -1.162 0.632 -1.403; O -0.486 1.467 -2.402; O 0.662 -1.509 -1.098; O -0.174 -2.716 -1.004; O 1.242 -0.769 1.624; O 1.608 1.206 -0.679; O -1.577 -1.241 0.716; H 0.819 2.508 2.137; H -0.374 0.846 -3.144; H 0.413 -3.339 -0.539; H 2.061 -1.188 1.309; H 0.797 -1.448 2.159; H 1.269 1.549 -1.533; H 1.539 1.968 -0.058; H -2.467 -0.923 0.489; H -1.430 -2.056 0.182", "its_clusters_with_outer_waters": [{"hydrogen_bonds_given_to_the_outer_waters": 6, "hydrogen_bonds_taken_from_them": 8, "ωB97M-V_charge_on_them_e": 0.01, "B3LYP-D4_bonds_to_the_centre_Å": {"O of HO₂": [1.941, 1.991, 1.998], "H₂O": [2.121, 2.122, 2.162]}, "ωB97M-V_chemical_potential_less_that_with_no_outer_waters_kJ_per_mol": -33.5}], "the_first_cluster's_B3LYP-D4_atoms_Å": "Ru 0.000 0.000 0.000; O -0.535 1.465 1.238; O 0.461 2.519 1.398; O -0.984 0.779 -1.480; O -0.148 1.460 -2.462; O 0.629 -1.538 -1.110; O -0.278 -2.680 -1.123; O 1.136 -0.837 1.638; O 1.717 1.126 -0.536; O -1.726 -1.115 0.524; H 0.928 2.212 2.222; H 0.094 0.703 -3.070; H 0.138 -3.298 -0.453; H 1.950 -1.252 1.261; H 0.709 -1.565 2.171; H 1.441 1.494 -1.405; H 1.645 1.883 0.090; H -2.601 -0.667 0.284; H -1.635 -1.912 -0.041; O 0.551 -0.810 -3.719; H -0.269 -1.295 -3.950; H 0.719 -1.125 -2.795; O 0.079 -2.856 3.046; H 0.510 -3.021 3.898; H -0.825 -2.488 3.251; O -2.289 -1.626 3.238; H -2.016 -0.729 3.556; H -2.234 -1.527 2.264; O -2.989 2.490 0.981; H -2.997 3.269 0.404; H -2.041 2.187 1.016; O 2.916 -2.246 0.138; H 2.223 -2.021 -0.532; H 3.765 -1.966 -0.235; O 0.905 -4.200 0.743; H 1.795 -3.809 0.649; H 0.566 -3.821 1.585; O -1.824 -2.409 -3.520; H -1.354 -2.637 -2.693; H -2.396 -1.650 -3.269; O -1.363 0.898 3.790; H -2.096 1.541 3.924; H -1.082 1.065 2.857; O 1.516 1.213 3.551; H 0.650 1.151 3.998; H 1.516 0.433 2.953; O -3.979 0.106 -0.015; H -3.925 0.116 -0.996; H -3.731 1.017 0.273; O -3.192 -0.106 -2.672; H -3.455 0.509 -3.373; H -2.348 0.261 -2.292; O -3.491 2.709 3.693; H -3.285 3.604 4.004; H -3.376 2.747 2.713"}], "notes_on_the_results": {"doubts": ["[Ru(HO₂)₃(H₂O)₃]⁺: It has an imaginary wavenumber of 117i cm⁻¹, which was counted as real, so it may not be a minimum."]}, "run_times": ["a search by a learned potential (OrbMol-v2, with a cheap continuum), with single points and forces by B3LYP-D4 in C-PCM water in PySCF, 4 runs (19 to 22 atoms): 440 to 820 s each on 16 vCPUs (AMD EPYC, Intel Xeon).", "relaxation of the likeliest forms by B3LYP-D4 in C-PCM water, in PySCF, 7 runs (19 atoms): 196 to 1,551 s each on 8 vCPUs (AMD EPYC, Intel Xeon).", "a search by a learned potential (OrbMol-v2, with a cheap continuum), with single points by B3LYP-D4 in C-PCM water in PySCF (3 atoms): 18 s on 8 vCPUs (AMD EPYC).", "relaxation of the likeliest forms by B3LYP-D4 in C-PCM water, in PySCF (3 atoms): 17 s on 4 vCPUs (AMD EPYC).", "vibrations by B3LYP-D4 in C-PCM water, in PySCF, 2 runs (2 to 3 atoms): 5 to 7 s each on 4 vCPUs (AMD EPYC).", "def2-TZVPD single points in PySCF, in four functionals in SMD water, and in ωB97M-V also in C-PCM and a vacuum, 14 runs (2 to 19 atoms): 5 to 1,060 s each on 4 vCPUs (AMD EPYC, Intel Xeon).", "vibrations by B3LYP-D4 in C-PCM water, in PySCF, 5 runs (16 to 19 atoms): 189 to 530 s each on 16 vCPUs (AMD EPYC).", "a search of outer waters by a learned potential (OrbMol-v2, with a cheap continuum), 3 runs (55 atoms): 650 to 956 s each on 32 vCPUs (AMD EPYC, Intel Xeon).", "relaxation with outer waters by B3LYP-D4 in C-PCM water, in PySCF, 3 runs (55 atoms): 933 to 1,651 s each on 16 vCPUs (AMD EPYC, Intel Xeon).", "def2-TZVPD single points in PySCF, in three functionals in SMD water, 3 runs (55 atoms): 1,090 to 1,585 s each on 32 vCPUs (AMD EPYC).", "vibrations with outer waters by B3LYP-D4 in C-PCM water, in PySCF, 6 runs (55 atoms): 1,572 to 3,824 s each on 32 vCPUs (AMD EPYC, Intel Xeon).", "a search by a learned potential (OrbMol-v2, with a cheap continuum), with single points by B3LYP-D4 in C-PCM water in PySCF (19 atoms): 245 s on 16 vCPUs (AMD EPYC).", "relaxation by B3LYP-D4 in C-PCM water, in PySCF (2 atoms): 17 s on 4 vCPUs (AMD EPYC)."]}